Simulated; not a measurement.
{"formula": "TiWO4", "space_group": "P2/m", "property": "band gap and magnetic moments under pressure", "method": {"name": "r²SCAN+U (U = 1.4 eV on Ti and 3 eV on W), from cells of slightly less and more volume with the shape and atoms relaxed, at 0 K", "program": "dft", "known_error": "In our tests of r²SCAN on nine mostly stiff crystals without moments, the gap's dE/d ln V was on average 1.0 eV from the measured one and its dE/dP 7 meV per GPa, though a soft crystal's error per GPa can be many times that, and those tests say nothing of a magnet's slopes."}, "notes": ["The slopes leave out spin–orbit coupling, which can change them.", "The remaining notes are on the crystal's structure and ground state.", "The gap in r²SCAN+U may be too narrow, but a U on Mo or W can also open a gap in a crystal that is really a metal.", "The magnetic orders were compared without spin–orbit coupling, which is strong on W, and can change which is lowest.", "r²SCAN+U can choose the wrong magnetic order, or give one to a crystal that really has none."], "caution": "The crystal's structure or ground state is in some doubt; see the notes after the results.", "values": {"gap_slope_with_pressure_meV_per_GPa": -6.3, "gap_slope_with_log_volume_eV": 1.52, "least_direct_gap_slope_with_log_volume_eV": 1.37, "log_moment_slope_with_log_volume": 0.58, "hydrostatic_bulk_modulus_GPa": 242}, "structure": {"cell": {"a": 4.703, "b": 2.992, "c": 14.124, "beta": 90.36}, "sites": [["Ti", "1a", 0, 0, 0], ["Ti", "2n", 0.4983, 0.5, 0.1593], ["W", "1h", 0.5, 0.5, 0.5], ["W", "2m", -0.0026, 0, 0.3257], ["O", "2m", 0.2824, 0, 0.4298], ["O", "2m", 0.304, 0, 0.7746], ["O", "2m", 0.315, 0, 0.0956], ["O", "2n", 0.1849, 0.5, 0.9354], ["O", "2n", 0.2157, 0.5, 0.6033], ["O", "2n", 0.212, 0.5, 0.2569]], "relaxed_in": "r²SCAN+U (U = 1.4 eV on Ti and 3 eV on W)", "starting_structure": "a calculated one from the Materials Project"}, "ground_state": {"method": "r²SCAN+U", "program": "dft", "energy_above_hull_meV_per_atom": 13, "band_gap_eV": 0.8, "band_gap_with_spin_orbit_eV": 0.8, "magnetic_order": "antiferromagnetic"}, "notes_on_the_results": {"notes": ["With 2% less and more volume (steps of 0.02 in ln V), and the shape and atoms relaxed, in the same magnetic order, the pressure changes by +5.07 and −4.62 GPa, which is a bulk modulus of 242 GPa. Each 1% of volume changes a by 0.34%, b by 0.33% and c by 0.32%, and the angles too.", "The r²SCAN+U gap changes by −31 meV when squeezed and by +30 meV when stretched, so dE/d ln V is 1.52 eV and dE/dP is −6.3 meV per GPa.", "The least direct gap changes by −26 meV when squeezed and by +28 meV when stretched, so its dE/d ln V is 1.37 eV and its dE/dP is −5.7 meV per GPa.", "The integral of the spin density's size, which is 0.30 μB per atom, changes by −1.19% when squeezed and by +1.15% when stretched, so d ln m/d ln V is 0.58.", "The remaining notes are on the crystal's structure and ground state.", "In its magnetic order, a distortion shifts atoms by up to 0.01 Å, which is averaged out in the structure that is given.", "A U works against bonds between atoms of Mo or W, and favours moments in their place: in our tests with r²SCAN, it removed the pairs of MoO₂'s measured structure, and took the real La₂Mo₂O₇ from 9 to 67 meV per atom above the hull. Here such atoms have moments and lie near enough to bond, so those moments, the structure and any gap may be false, and the crystal may seem more stable than it is."]}, "run_times": {"this_property": ["r²SCAN+U relaxation in a fixed cell, 9 runs (36 atoms, 128 k-points, spin-polarised): from 2.7 min (4 steps) to 7.3 min (6 steps) on 16 vCPUs, summing to 38 min.", "r²SCAN+U single point with band energies, 3 runs (36 atoms, 128 k-points, spin-polarised): from 87 s (bands at 50 k-points) to 2.1 min (bands at 62 k-points) on 16 vCPUs, summing to 5.1 min.", "Together these used 11 vCPU-hours."]}}